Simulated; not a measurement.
{"formula": "Ba2OSe", "space_group": "Pmn2_1", "property": "point defect", "of": {"defect": "interstitial O"}, "method": {"name": "HSE06 supercell at one k-point, with the atoms held where r²SCAN+rVV10 left them after a search in PBEsol, and corrected for its size", "program": "VASP 6.6.1, with our DFT code for the band gap and the permittivities, and pydefect 0.10.1 for the correction", "known_error": "This sort of defect wasn't checked systematically, but donors' levels deeper than 0.1 eV were 0.3 eV from measured ones on average, and anion vacancies' 0.5 eV; it binds localised holes less deeply than our study in r²SCAN, by up to 2 eV in the widest gaps."}, "notes": ["Charges from +2 to −2 were calculated, in a supercell of 48 atoms whose images lie 10.7 Å apart. There, at one mean-value k-point, away from Γ, VASP relaxed 16 defect structures with PBEsol, and then, with r²SCAN+rVV10, the best at each charge that the defect held. A relaxation stops, often at its first step in the second functional, once it is predicted to gain under 4 meV more in the first or 8 meV in the second, and that gain is counted. One that runs out of steps may have up to 50 meV left. The size correction (after Kumagai and Oba) uses a static permittivity of 13 to 22 by axis.", "Only its likeliest places were calculated, so a lower one may have been missed. Only the nearest neighbours are listed, so longer bonds may be left out.", "The remaining notes are on the crystal's structure and ground state.", "The gap in r²SCAN+rVV10 is typically 20 to 30% too narrow, by our tests."], "caution": "Some of these results are doubtful; see the notes after them.", "values": {"host_band_gap_eV": 2.9, "stable_charges": [0, -2], "transition_levels": [{"charges": "0/-2", "above_valence_band_eV": 1.46, "below_conduction_band_eV": 1.44}]}, "structure": {"cell": {"a": 4.107, "b": 8.483, "c": 6.553}, "sites": [["Ba", "2a", 0, 0.07, 0], ["Ba", "2a", 0, 0.6508, 0.0856], ["O", "2a", 0, 0.1251, 0.6207], ["Se", "2a", 0, 0.6479, 0.5933]], "relaxed_in": "r²SCAN+rVV10", "starting_structure": "a calculated one from the Open Quantum Materials Database"}, "ground_state": {"method": "r²SCAN+rVV10", "program": "our DFT code", "energy_above_hull_meV_per_atom": 104, "magnetic_order": "none"}, "notes_on_the_results": {"notes": ["VASP then ran HSE06 on four of the defect's structures and on the perfect cell, with the atoms held. Those are the states that were stable in r²SCAN or might become so, and the hybrid hasn't tested any other charge. The valence-band top is the perfect cell's highest level, moved by r²SCAN's step from its k-point to the true top, and the gap of 2.9 eV is HSE06's by our DFT code.", "As the Fermi level rises through the gap, the defect's charge goes from 0 to −2. (0/−2) lies 1.46 eV above the valence-band top and 1.44 eV below the conduction-band bottom. It takes more than one electron at once (negative U), and there the charge −1 lies 0.20 eV higher. No positive state was found to be stable in the gap (though the crossing (+2/0) lies only 0.21 eV inside the valence band).", "Counting from the valence-band top, the study from r²SCAN+rVV10's energies, in the same gap, has (0/−1) unsettled at 1.09 eV; (−1/−2) at 1.74 eV. That study's energy at a charge of −1 isn't plain r²SCAN's, whose self-interaction tends to spread a carrier. The trapped hole's energy is taken from its orbital, as calculated in the same structure without that carrier.", "At a charge of −2, it has 4 Ba at 2.38 to 2.50 Å and 2 O at 2.87 Å. At a charge of 0, it has 1 Se at 1.87 Å.", "With self-interaction taken out, the study in r²SCAN traps a hole 1.74 eV from the valence-band top, at a charge of −1. Methods can differ by half an eV or more on such a carrier, even on one structure.", "HSE06 often makes so wide a gap too narrow, by a few tenths of an eV or, in the widest, by over 2 eV, so levels may lie further from one edge or both than is given, and one just inside the true gap may be missed.", "The remaining notes are on the crystal's structure and ground state.", "Another structure of this formula, one built by analogy with a form of Ba₂OTe, in space group P4/nmm, lies 75 meV per atom below the crystal."]}, "run_times": {"this_property": ["Our DFT code, r²SCAN single point, 2 runs (8 atoms): 15 s (54 k-points) and 27 s (168 k-points) on 4 vCPUs (Intel Xeon).", "Our DFT code, r²SCAN single point with band energies, 3 runs (8 atoms): from 15 s (54 k-points, bands at 4 k-points) to 45 s (54 k-points, bands at 84 k-points) on 4 vCPUs (Intel Xeon), summing to 77 s.", "Our DFT code, HSE06 single point with band energies (8 atoms, 54 k-points, bands at 4 k-points): 80 s on 16 vCPUs (Intel Xeon).", "Our DFT code, r²SCAN DFPT Γ-point phonons, permittivity and Born charges with their ground state (8 atoms, 72 k-points, further k-points of its own for the field's response): 55 s on 16 vCPUs (Intel Xeon).", "pydefect, finite-size charge corrections, 27 runs: 2 to 3 s each on 4 vCPUs, summing to 65 s.", "Its runs, timed or not, include those on the perfect crystal, and the semilocal search for the defect's structures."]}}